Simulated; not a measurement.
{"formula": "Na6CoSe4", "space_group": "P6_3mc", "property": "relaxed structure and formation energy", "method": {"name": "r²SCAN", "program": "dft", "known_error": "On compounds other than oxides and halides in our tests, it missed measured formation enthalpies by 0.06 eV per atom and volumes by 1.6% on average. Its competing phases and elements may have used any of our builds. Put on one zero, their energies agreed within 0.13 meV per atom in nine of ten, but about one magnetic run in fifty ended in another state."}, "notes": ["A learned potential took the relaxation's first steps, and DFT finished it. No distortion of lower symmetry was looked for, except any that an order of spins or orbitals brings, so the crystal may be unstable against one.", "The hull is built from a list of measured and predicted phases of these elements, in the same method. Most of those were relaxed by a learned potential and then loosely by DFT, which in a few left the potential's cell as it was.", "In our tests the cohesive energies of 22 transition metals missed by 0.4 eV per atom on average, and a compound carries its elements' errors in proportion.", "A label such as Na1 counts that element's sites, in the structure's order.", "Our list of phases has no other structure of this formula, so none was compared.", "r²SCAN can choose the wrong magnetic order, or give one to a crystal that really has none."], "caution": "Some of these results are doubtful; see the notes after them.", "values": {"formation_energy_eV_per_atom": -1.104, "energy_above_hull_meV_per_atom": 0, "cohesive_energy_eV_per_atom": 3.04, "band_gap_eV": 1.75, "gap_is_direct": true, "least_direct_gap_eV": 1.75, "density_g_per_cm3": 3.22, "volume_Å3_per_atom": 24.06, "magnetic_order": "antiferromagnetic", "kind_of_order_is_decided_in_this_method": true, "net_moment_μB_per_formula_unit": 0.0, "dimensions_of_bonding": 3, "is_polar": true, "nearest_neighbours_Å": {"Co–Se": 2.44, "Na–Se": 2.85}, "neighbours": {"Na1": "4 Se (2 at 2.85, 1 at 2.91 and 1 at 2.99 Å) [NaSe₄, with angles of 84, 106, 108 and 133°]", "Na2": "6 Se at 2.95 to 3.53 Å, 2 Co at 3.25 and 3.51 Å and 4 Na (2 at 3.30 and 2 at 3.54 Å) [NaSe₆ octahedron, uneven bonds, angles 72 to 100°]", "Co": "4 Se (1 at 2.44 and 3 at 2.45 Å) [CoSe₄ tetrahedron]", "Se1": "1 Co at 2.44 Å and 9 Na (3 at 2.95, 3 at 2.99 and 3 at 3.53 Å)", "Se2": "1 Co at 2.45 Å and 7 Na at 2.85 to 3.24 Å"}, "lowest_mixture_of_other_formulas": [{"formula": "Na2Se", "space_group": "Fm-3m", "share_of_atoms": 0.545, "formation_energy_eV_per_atom": -1.266, "structure_is_from": "the Materials Project"}, {"formula": "Na2CoSe2", "space_group": "Ibam", "share_of_atoms": 0.455, "formation_energy_eV_per_atom": -0.905, "structure_is_from": "the Materials Project"}], "energy_above_that_mixture_meV_per_atom": -2}, "structure": {"cell": {"a": 9.256, "c": 7.134}, "sites": [["Na", "6c", 0.1482, 0.8518, 0], ["Na", "6c", 0.471, 0.529, 0.3265], ["Co", "2b", "1/3", "2/3", 0.71], ["Se", "2b", "1/3", "2/3", 0.0527], ["Se", "6c", 0.1884, 0.8116, 0.6021]], "relaxed_in": "r²SCAN", "before_relaxation": {"source": "a calculated one from the Materials Project", "space_group": "P6_3mc", "cell": {"a": 9.326, "c": 7.208}, "sites": [["Na", "6c", 0.1483, 0.8517, 0], ["Na", "6c", 0.471, 0.529, 0.3263], ["Co", "2b", "1/3", "2/3", 0.7111], ["Se", "2b", "1/3", "2/3", 0.0502], ["Se", "6c", 0.1894, 0.8106, 0.6033]]}}, "notes_on_the_results": {"notes": ["Through its 4 Se, Na1 shares faces with 2 Na, edges with 2 Na and 1 Co, and corners with 16 Na (Na–Se–Na 92 to 152°) and 2 Co. Through its 6 Se, Na2 shares faces with 4 Na and 1 Co, edges with 6 Na and 1 Co, and corners with 16 Na (Na–Se–Na 124 to 152°) and 1 Co. Through its 4 Se, Co shares faces with 3 Na, edges with 6 Na, and corners with 9 Na.", "The formation energy is relative to bcc Na, ferromagnetic fcc Co (lower in r²SCAN than its usual form) and trigonal Se.", "The relaxed crystal is itself among the listed phases, one from the Materials Project, and the Materials Project or the COD lists a sample in its space group.", "The band gap is direct, at M.", "Without a U, the gap in r²SCAN of a compound with moments on an open d shell can be several times too narrow."]}, "run_times": {"relaxation_and_ground_state": ["r²SCAN single point, 5 runs (22 atoms): from 21 s (36 k-points, light settings) to 43 s (4×4×4 k-mesh, spin-polarised, light settings) on 4 vCPUs (AMD EPYC), summing to 3.0 min.", "r²SCAN single point, 6 runs (spin-polarised): from 15 s (22 atoms, 96 k-points) to 72 s (44 atoms, 48 k-points) on 16 vCPUs (AMD EPYC), summing to 3.7 min.", "r²SCAN relaxation (22 atoms, 36 k-points, spin-polarised, 4 steps): 19 s on 16 vCPUs (AMD EPYC).", "r²SCAN single point with band energies, 2 runs (22 atoms, 96 k-points, spin-polarised): 46 s (bands at 29 k-points) and 47 s (bands at 50 k-points) on 16 vCPUs (AMD EPYC).", "Together these used 1.7 vCPU-hours."]}}